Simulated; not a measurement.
{"formula": "Ca2N2Se", "space_group": "P-1", "property": "band gap and magnetic moments under pressure", "method": {"name": "r²SCAN, from cells of slightly less and more volume with the shape and atoms relaxed, at 0 K", "program": "dft", "known_error": "In our tests of r²SCAN on nine mostly stiff crystals without moments, the gap's dE/d ln V was on average 1.0 eV from the measured one and its dE/dP 7 meV per GPa, though a soft crystal's error per GPa can be many times that, and those tests say nothing of a magnet's slopes."}, "notes": ["The remaining notes are on the crystal's structure and ground state.", "Where the moments lie on non-metals, the gap in r²SCAN can be far narrower than a hybrid functional's.", "r²SCAN can choose the wrong magnetic order, or give one to a crystal that really has none."], "values": {"gap_slope_with_pressure_meV_per_GPa": -21.5, "gap_slope_with_log_volume_eV": 1.25, "least_direct_gap_slope_with_log_volume_eV": 1.74, "log_moment_slope_with_log_volume": 0.65, "hydrostatic_bulk_modulus_GPa": 58.3}, "structure": {"cell": {"a": 4.012, "b": 6.845, "c": 7.146, "alpha": 78.82, "beta": 88.46, "gamma": 74.44}, "sites": [["Ca", "2i", 0.0577, 0.2789, 0.3682], ["Ca", "2i", 0.3272, 0.7374, 0.1178], ["N", "2i", 0.136, 0.4557, 0.9638], ["N", "2i", 0.4039, 0.5042, 0.4296], ["Se", "2i", 0.2886, 0.0021, 0.7418]], "relaxed_in": "r²SCAN", "starting_structure": "a calculated one from the Alexandria database"}, "ground_state": {"method": "r²SCAN", "program": "dft", "energy_above_hull_meV_per_atom": 45, "band_gap_eV": 0.76, "magnetic_order": "antiferromagnetic"}, "notes_on_the_results": {"notes": ["With 2% less and more volume (steps of 0.02 in ln V), and the shape and atoms relaxed, in the same magnetic order, the pressure changes by +1.22 and −1.11 GPa, which is a bulk modulus of 58.3 GPa. Each 1% of volume changes a by 0.33%, b by 0.31% and c by 0.38%, and the angles too.", "The r²SCAN gap changes by −23 meV when squeezed and by +27 meV when stretched, so dE/d ln V is 1.25 eV and dE/dP is −21.5 meV per GPa.", "The least direct gap changes by −37 meV when squeezed and by +33 meV when stretched, so its dE/d ln V is 1.74 eV and its dE/dP is −29.9 meV per GPa.", "The integral of the spin density's size, which is 0.33 μB per atom, changes by −1.25% when squeezed and by +1.36% when stretched, so d ln m/d ln V is 0.65.", "The remaining notes are on the crystal's structure and ground state.", "The crystal's relaxation began in space group C2/c with 10 atoms in the primitive cell, and didn't keep that symmetry."]}, "run_times": {"this_property": ["r²SCAN relaxation in a fixed cell, 11 runs (20 atoms, 120 k-points, spin-polarised): from 29 s (2 steps) to 73 s (4 steps) on 16 vCPUs (AMD EPYC), summing to 8.6 min.", "r²SCAN single point with band energies, 3 runs (20 atoms, 120 k-points, bands at 38 k-points, spin-polarised): 25 to 35 s each on 16 vCPUs (AMD EPYC), summing to 88 s.", "Together these used 2.7 vCPU-hours."]}}